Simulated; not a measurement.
{"formula": "Zr3N2S", "space_group": "P6_3/mmc", "property": "orbital make-up of the electronic states", "method": {"name": "r²SCAN, with Löwdin's projections of the states", "program": "our DFT code", "known_error": "In our tests on 61 crystals, our DFT code and VASP agreed within 0.05 eV on a centre and 1 point on a share nine times in ten, but another choice of orbitals often changes a share by 10 to 60% of itself, and typically moves a centre by 0.1 eV, or by 0.3 for an early metal's d and 0.7 for a metal's p."}, "notes": ["Our DFT code projects the states on free atoms' orbitals, made orthogonal by Löwdin's method, and our own script averages over energy, so counts and shares are approximate.", "A shell's centre is the mean energy of the middle 80% of its filled states, over all its element's atoms, and its marks are the means around their 10% and 90% points. Its count includes its share of the bonds, so a formally empty shell has one too.", "What a shell has below the lowest energy that is counted, as in the 2s bands of N, O and F, is left out, so its count can be short.", "Energies are from the Fermi level, and states are counted down to −12 eV. A shell may have gaps between its marks, so its centre is a mean and needn't be a level. Weight in a distant band can pull a mark far out, and the centre too.", "Densities of states are of both spins, and are converged to about 5%, except beside narrow peaks and in dips. Those at the Fermi level are averaged over about 0.1 eV, so beside a steep edge they take in its tail.", "The rest of the states lies in shells that aren't named, such as most elements' outer s, or in no orbital, as between the atoms. Most metals' empty p shells aren't projected on, so their neighbours' counts and shares take in part of that weight."], "values": {"filled_shells": {"Zr 4d": {"electrons_per_atom": 2.6, "centre_eV": -3.66, "lower_mark_eV": -6.6, "upper_mark_eV": -0.5}, "N 2p": {"electrons_per_atom": 4.1, "centre_eV": -5.22, "lower_mark_eV": -6.6, "upper_mark_eV": -3.7}, "S 3p": {"electrons_per_atom": 4.5, "centre_eV": -5.41, "lower_mark_eV": -7.1, "upper_mark_eV": -3.4}}, "states_at_the_fermi_level_per_eV_per_atom": 0.26, "mean_states_per_eV_per_atom_in_ranges_from_the_fermi_level": {"−1.5 to 0 eV": 0.33, "−0.3 to 0 eV": 0.25, "0 to 0.3 eV": 0.25, "0 to 1.5 eV": 0.43}, "shares_at_the_fermi_level_percent": {"Zr 4d": 84, "N 2p": 7, "S 3p": 3, "the rest": 5}, "states_at_the_fermi_level_per_eV_per_atom_of_its_element": {"Zr 4d": 0.44, "N 2p": 0.058, "S 3p": 0.051}}, "structure": {"cell": {"a": 3.292, "c": 17.681}, "sites": [["Zr", "2a", 0, 0, 0], ["Zr", "4f", "1/3", "2/3", 0.1472], ["N", "4f", "1/3", "2/3", 0.5719], ["S", "2b", 0, 0, 0.25]], "relaxed_in": "r²SCAN", "starting_structure": "a calculated one from the Open Quantum Materials Database"}, "ground_state": {"method": "r²SCAN", "program": "our DFT code", "energy_above_hull_meV_per_atom": 77, "magnetic_order": "none"}, "notes_on_the_results": {"notes": ["Within 1.5 eV of the Fermi level the density of states, per eV and atom and averaged over about 0.1 eV, is highest (0.67) at +1.35 eV. Within 1.5 eV of the Fermi level it is lowest (0.18) at the lower end of that range."]}, "run_times": {"this_property": ["Our DFT code, r²SCAN single point with density of states (12 atoms, 432 k-points, 2,116-point k-mesh for the density of states): 12 s on 16 vCPUs (AMD EPYC)."]}}